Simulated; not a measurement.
{"formula": "Hf4MnRu3", "space_group": "Pmmm", "property": "electric field gradients and quadrupole couplings", "method": {"name": "r²SCAN", "program": "dft", "known_error": "In our tests on 74 crystals, none a known magnet or with a U, 83 quadrupole couplings lay typically 10% from the measured ones, but small ones can be far off, and in four salts with nearly degenerate d orbitals Fe's Mössbauer splittings were mostly 1.6 to 3 times too large."}, "notes": ["The gradients are for atoms at rest. Vzz is the tensor's principal value of largest size. A coupling is the size of eQVzz/h, for the isotope's tabulated quadrupole moment Q (Stone, IAEA, INDC(NDS)-0833, 2021). A site's number counts its element's sites in the structure's order.", "Spin–orbit coupling is left out, which can move the gradients at and beside Hf. In our tests it moved some heavy elements' by next to nothing, and Bi's in Bi₂Se₃ by over half.", "The gradients are those of the magnetic state, whose order, uneven filling of the orbitals or slight distortion can give a site a gradient or an asymmetry that the structure's symmetry forbids. Where it makes a site's atoms differ, the largest is given. An NQR line leaves out the hyperfine field of that order, which would split it."], "caution": "Some of these results are doubtful; see the notes after them.", "values": {"sites": {"Hf1": {"Vzz_1e21_V_per_m2": -2.78, "asymmetry": 0.21, "isotope": "177Hf", "quadrupole_coupling_size_MHz": 226, "highest_NQR_line_MHz": 48.3}, "Hf2": {"Vzz_1e21_V_per_m2": 0.8, "asymmetry": 0.24, "isotope": "177Hf", "quadrupole_coupling_size_MHz": 65.0, "highest_NQR_line_MHz": 13.8}, "Hf3": {"Vzz_1e21_V_per_m2": -1.52, "asymmetry": 0.84, "isotope": "177Hf", "quadrupole_coupling_size_MHz": 124, "highest_NQR_line_MHz": 24.6}, "Mn": {"Vzz_1e21_V_per_m2": -1.81, "asymmetry": 0.28, "Vzz_axis": "along a", "isotope": "55Mn", "quadrupole_coupling_size_MHz": 14.5, "highest_NQR_line_MHz": 4.28}, "Ru1": {"Vzz_1e21_V_per_m2": -0.98, "asymmetry": 0.08, "isotope": "101Ru", "quadrupole_coupling_size_MHz": 10.9, "highest_NQR_line_MHz": 3.26}, "Ru2": {"Vzz_1e21_V_per_m2": 1.39, "asymmetry": 0.25, "isotope": "101Ru", "quadrupole_coupling_size_MHz": 15.5, "highest_NQR_line_MHz": 4.6}}}, "structure": {"cell": {"a": 3.205, "b": 4.549, "c": 9.072}, "sites": [["Hf", "1a", 0, 0, 0], ["Hf", "1c", 0, 0, 0.5], ["Hf", "2r", 0, 0.5, 0.2432], ["Mn", "1f", 0.5, 0.5, 0], ["Ru", "1h", 0.5, 0.5, 0.5], ["Ru", "2s", 0.5, 0, 0.2501]], "relaxed_in": "r²SCAN", "starting_structure": "a calculated one from the Alexandria database"}, "ground_state": {"method": "r²SCAN", "program": "dft", "energy_above_hull_meV_per_atom": 37, "magnetic_order": "ferromagnetic", "kind_of_order_is_decided_in_this_method": false}, "notes_on_the_results": {"notes": ["At Mn, a coarser mesh of k-points changes the gradient by 6%.", "By Löwdin's projections, Mn's d orbitals hold 6.03 electrons, and dxy + dx²−y² − (dxz + dyz)/2 − dz² is +0.01, with z along the axis of Vzz. These counts move charge from anions to cations, so they compare only between sites with like neighbours, and to about 0.03 electron. A positive imbalance makes Vzz more positive, but uneven p orbitals, which aren't counted, often outweigh it.", "At Hf1, Hf2, Hf3, Ru1 and Ru2, a coarser mesh of k-points may change the gradient by up to a quarter, or by 0.04 × 10²¹ V/m² where it is small.", "Where the asymmetry is near 1, Vzz's sign and axis say little.", "The remaining notes are on the crystal's structure and ground state.", "The magnetic order is undecided, since the lowest states are too close to rank with confidence. DFT often gives a metal weak moments that the real one lacks, so this one's may not be real."]}, "run_times": {"this_property": ["r²SCAN single point with electric field gradients, 2 runs (8 atoms, spin-polarised): 91 s (1,400 k-points) and 3.1 min (2,964 k-points) on 16 vCPUs (AMD EPYC).", "r²SCAN single point (8 atoms, 640 k-points, spin-polarised): 59 s on 16 vCPUs (AMD EPYC).", "Together these used 89 vCPU-minutes."]}}